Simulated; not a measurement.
{"formula": "KEuIrH6", "space_group": "F-43m", "property": "lattice thermal conductivity", "of": {"temperature_K": 600}, "method": {"name": "the phonons' Boltzmann equation with three-phonon, four-phonon and isotope scattering but none by spins, and wave-like tunnelling between branches, on forces from r²SCAN", "program": "The DFT code, phono3py 4.13 and FourPhonon 1.3, with our own scripts for the force constants", "known_error": "In our tests near 300 K, some in PBEsol, crystals that were too anharmonic for this method or had imaginary modes came out at 0.3 to 4 times the measured value."}, "notes": ["The crystal is taken as perfectly ordered, and any mixing of its elements on one kind of site, as in a solid solution, would usually lower the conductivity, and greatly if their masses differ widely.", "The forces are those of the ferromagnetic state that was calculated, at 0 K. Heat that the spins carry is left out, and so is their scattering of phonons. That scattering would lower the lattice's part, above all where the spins are disordered. In our test at 300 K, MnF₂, MnO and MnTe, and NiO and Fe₂O₃ with a U, came out at 0.7 to 1.4 times their measured conductivities, but Cr₂O₃ at 3.4 times.", "Wavevectors q are in the reciprocal axes of the conventional cell.", "The values leave out spin–orbit coupling.", "The remaining notes are on the crystal's structure and ground state.", "r²SCAN can make the volume of a compound of divalent Eu 5% too small.", "r²SCAN puts europium's filled 4f states too high, so the real gap may be much wider than r²SCAN's.", "The ground state's two gaps alone don't show whether spin–orbit coupling has inverted the bands.", "With spin–orbit coupling a gap in r²SCAN is usually too narrow, unless the bands are inverted, so it needn't be nearer the real one than the gap without.", "r²SCAN can choose the wrong magnetic order, or give one to a crystal that really has none."], "caution": "Some of these results are doubtful; see the notes after them.", "structure": {"cell": {"a": 7.679}, "sites": [["K", "4a", 0, 0, 0], ["Eu", "4b", 0.5, 0.5, 0.5], ["Ir", "4c", 0.25, 0.25, 0.25], ["H", "24g", 0.0317, 0.25, 0.25]], "relaxed_in": "r²SCAN", "starting_structure": "a calculated one, made by putting other elements into a structure from the Materials Project or the Crystallography Open Database and relaxing it with the learned potential PET-OMat"}, "values": {"conductivity_W_per_m_K": null}, "ground_state": {"method": "r²SCAN", "program": "dft", "energy_above_hull_meV_per_atom": 0, "magnetic_order": "ferromagnetic"}, "notes_on_the_results": {"notes": ["The conductivity isn't settled, since the calculation gives its phonons a mean width of 27.3% of their frequencies, counting none as over 100%, which is too wide for the method, whose limit is 8%. That width may be the method's error, since the crystal has stiff bonds, with phonons up to 2013 cm⁻¹, and where such bonds swing, as in a molecular ion, this method can overstate four-phonon scattering. Without four-phonon scattering, whose calculated rates are unsure once they are so high, the mean width would be 3.3%. The fitted force constants give no imaginary phonon.", "The solution itself came to 3.74 W/(m K), as a mean over directions. That and the figures below may be far off, and count as no values. In our tests, crystals that were too anharmonic mostly came out at 0.4 to 0.9 times their measured conductivities, but CuI at 4 times. The force constants were fitted to the forces in 72 randomly displaced supercells, with Born charges found by perturbation theory with PBEsol+U, on the crystal as relaxed in that, with a U of 8.8 eV on Eu.", "The heat capacity is 2.38 MJ/(m³ K). In displacements as large as classical thermal motion's, the cubic forces are 29% of the harmonic ones. The strongest bonds set that figure, which says little of a loosely held atom. Over all the modes, most of which carry little heat, the phonons' widths are on average 27.3% of their frequencies, and would be 3.3% without four-phonon scattering. Four-phonon collisions make 19% of the scattering of those that carry the heat.", "Half of the heat is carried by phonons below 44 cm⁻¹, and nine tenths below 67, in a spectrum that reaches 2013 and whose widest gap runs from 908 to 1632. Half is carried by free paths of over 30 nm, in modes that hold 1.5% of the heat capacity. Half is carried by phonons that are faster than 1.8 km/s, and half by those that live longer than 16 ps. These medians follow whichever modes still carry the heat, so more scattering can raise them.", "By frequency, 10% of the heat is carried below 20 cm⁻¹, and from there, in steps of 10 cm⁻¹, the shares are 19, 17, 11, 23, 13 and 4%, with 4% above 80. By branch, counted from the lowest at each wavevector, the first 6 carry 39, 32, 26, 0, 1 and 1%, and the other 21 together 1%.", "These are the 8 modes with the largest shares of the heat on this mesh of 1,331 wavevectors, each with its number of equivalent wavevectors, its frequency, speed and lifetime, and their joint share: branch 1 at q = (3/11, 3/11, 1/11), ×24, 33 cm⁻¹, 1.8 km/s, 65 ps, 5.2%; branch 1 at q = (2/11, 2/11, 0), ×12, 22 cm⁻¹, 1.9 km/s, 88 ps, 4.9%; branch 1 at q = (1/11, 1/11, 1/11), ×8, 13 cm⁻¹, 1.9 km/s, 88 ps, 4.1%; branch 2 at q = (1/11, 1/11, 1/11), ×8, 13 cm⁻¹, 1.9 km/s, 88 ps, 4.1%; branch 3 at q = (2/11, 0, 0), ×6, 27 cm⁻¹, 3.4 km/s, 36 ps, 3.7%; branch 3 at q = (1/11, 1/11, 1/11), ×8, 23 cm⁻¹, 3.4 km/s, 21 ps, 3.1%; branch 3 at q = (3/11, 1/11, 1/11), ×24, 44 cm⁻¹, 3.1 km/s, 11 ps, 2.8%; branch 2 at q = (3/11, 1/11, 1/11), ×24, 26 cm⁻¹, 2.0 km/s, 22 ps, 2.4%. The modes nearest Γ also stand for the longer waves that the mesh misses, so their shares, and those of the lowest frequencies, depend on the mesh. The four-phonon rates are sampled at random, so the lifetime and share of a mode that is scattered mostly that way can be far off.", "It would be 35% higher without four-phonon scattering, the same with one isotope of each element, and 3% lower by relaxation times, which treat every collision as resisting the flow. Tunnelling between modes gives 15% of it, or 0.55 W/(m K), which is left out of the shares of the heat above. Our own correction for the longest sound waves, which phono3py's mesh samples poorly, gives 8% of the conductivity. In grains of 100 nm, whose walls scatter every phonon, it is 2.76 W/(m K), or 74% as much. That includes 0.55 W/(m K) of tunnelling, which was calculated again with the walls' scattering added to the modes' widths. Of the heat in those grains, tunnelling aside, half is carried below 51 cm⁻¹ and nine tenths below 70, and the lowest three branches carry 96%. Tunnelling isn't calculated again for the mean values without four-phonon scattering and with one isotope of each element, but is held at 0.55 W/(m K).", "By the fitted force constants, the lowest optical mode at Γ is 93 cm⁻¹, with 60% of its kinetic energy on Eu and 36% on Ir; and the lowest mode of the waves that double the cell, at L, is 54 cm⁻¹, moving the atoms mostly across the wavevector, with 54% of its kinetic energy on Ir and 38% on Eu. A mode can be low because its atoms are heavy, so these shares needn't show which atom is held most loosely.", "At 600 K its phonons are strongly damped. Heat then also shifts their frequencies, which is left out, and can change the value by a third or more. The widths and the four-phonon share may be too high, and the conductivity too low, since the crystal has stiff bonds, with phonons up to 2013 cm⁻¹, and where such bonds swing, as in a molecular ion, this method can overstate four-phonon scattering. Hydrogen's zero-point motion is large, and its effect on the force constants is left out. In our test, r²SCAN gave LiH 1.5 times its measured conductivity, and NaH 3 times a pressed pellet's.", "A separate calculation of its harmonic spectrum, by frozen waves, found no imaginary mode at its own wavevectors."]}, "run_times": {"this_property": ["Drawing of randomly displaced supercells: 1 s on 4 vCPUs (Intel Xeon).", "r²SCAN single point, 76 runs (spin-polarised): from 10 s (27 atoms, 60 k-points) to 2.1 min (45 atoms, 84 k-points) on 16 vCPUs, summing to 56 min.", "PBEsol+U single point, 2 runs (9 atoms, spin-polarised): 6 s (5×5×5 k-mesh) and 11 s (7×7×7 k-mesh) on 4 vCPUs (Intel Xeon).", "PBEsol+U relaxation (9 atoms, 5×5×5 k-mesh, spin-polarised, 5 steps): 14 s on 4 vCPUs (Intel Xeon).", "PBEsol+U single point with band energies, 2 runs (9 atoms, 7×7×7 k-mesh, spin-polarised): 11 s (bands at 6 k-points) and 15 s (bands at 31 k-points) on 4 vCPUs (Intel Xeon).", "PBEsol+U DFPT permittivity and Born charges with their ground state (9 atoms, 5×5×5 k-mesh, further k-points of its own for the field's response, spin-polarised): 24 s on 4 vCPUs (Intel Xeon).", "phono3py and FourPhonon, phonon Boltzmann transport with three-phonon scattering and randomly sampled four-phonon processes, after a fit of force constants to given forces (9 atoms, 1,331 three-phonon q-points): 36 s on 16 vCPUs (AMD EPYC).", "Together these used 15 vCPU-hours."]}}